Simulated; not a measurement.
{"formula": "V2MnCo3Ga2", "space_group": "Pn-3m", "property": "plasma frequency and Fermi velocity", "method": {"name": "r²SCAN", "program": "The DFT code and BoltzTraP2 26.3.1", "known_error": "In our tests on 28 metals, its plasma frequencies missed the measured ones by 13% in the median and were mostly too high, most of all in the magnets Fe and FeSn, at 1.7 and 2.6 times the measured."}, "notes": ["BoltzTraP2 interpolated the bands from 140 irreducible k-points. The sums over the Fermi surface are at 300 K, without spin–orbit coupling. The plasma frequency is Drude's, unscreened. All electrons are taken to have one mean free path λ, which isn't calculated. Correlations that make electrons heavier are left out.", "These are the figures of the magnetic order that is given, and can change much with that order.", "The remaining notes are on the crystal's structure and ground state.", "r²SCAN puts the magnetic metals Cr, Fe and Co too low in energy beside many of their compounds, so one that has been made can seem unstable, most of all where that element is among its competing phases.", "r²SCAN can give a metal moments that are too large, or that the real one lacks, and can choose the wrong order."], "structure": {"origin_choice": 2, "cell": {"a": 5.748}, "sites": [["V", "4b", 0, 0, 0], ["Mn", "2a", 0.25, 0.25, 0.25], ["Co", "6d", 0.25, 0.75, 0.75], ["Ga", "4c", 0.5, 0.5, 0.5]], "relaxed_in": "r²SCAN", "starting_structure": "a calculated one from the Materials Project"}, "values": {"plasma_frequency_eV": 2.04, "rms_fermi_velocity_1e5_m_per_s": 2.67, "resistivity_times_mean_free_path_1e-16_ohm_m2": 33.3, "spin_polarisation_of_current_percent": 100}, "ground_state": {"method": "r²SCAN", "program": "dft", "energy_above_hull_meV_per_atom": 39, "magnetic_order": "ferrimagnetic"}, "notes_on_the_results": {"notes": ["The mean plasma frequency is 2.04 eV for the majority spin and 0.01 eV for the minority spin, which add in squares. In these sums the two spins have 0.26 and 0.00 states per eV and atom. With one relaxation time, the current's spin polarisation is 100%, in favour of the majority spin."]}, "run_times": {"this_property": ["r²SCAN single point with band energies, 5 runs (16 atoms, 500 k-points, spin-polarised): from 11 s (bands at 28 k-points) to 69 s (bands at 320 k-points) on 16 vCPUs, summing to 2.8 min.", "BoltzTraP2, band interpolation and Boltzmann transport, 3 runs (16 atoms, 19 bands): from 7 s (28 irreducible k-points) to 8 s (55 irreducible k-points) on 4 vCPUs (AMD EPYC), summing to 22 s.", "Together these used 46 vCPU-minutes."]}}